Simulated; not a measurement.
{"formula": "BN", "space_group": "R3m", "property": "infrared spectrum", "method": {"name": "r²SCAN+rVV10, from the harmonic vibrations at Γ and the Born charges, with the response to a field in r²SCAN", "program": "dft", "known_error": "In our tests of r²SCAN on 200 measured infrared and Raman lines of 41 crystals, half of the frequencies were within 1.6% and nine in ten within 7%, soft ones worst, but no intensity was compared with a measurement."}, "notes": ["The lines are at their harmonic, transverse frequencies. Stability away from Γ wasn't calculated. Intensities are areas, averaged over directions and for a mole of the formula as it's written. A relative one has the largest as 100. Brackets give the direction of the field that is absorbed. Only the main shares of the kinetic energy are given.", "The remaining notes are on the crystal's structure and ground state.", "The gap in r²SCAN+rVV10 is typically 20 to 30% too narrow, by our tests."], "values": {"infrared_active_lines": 2, "strongest_line_cm-1": 1372, "its_intensity_km_per_mol": 2349, "total_intensity_km_per_mol": 2444, "highest_polar_longitudinal_frequency_cm-1": 1622, "lines": [{"frequency_cm-1": 764, "symmetry": "A1 (∥ c)", "relative_intensity": 4, "raman_active": true, "kinetic_energy": "B 56%, N 44%"}, {"frequency_cm-1": 1372, "symmetry": "E (⊥ c)", "relative_intensity": 100, "raman_active": true, "kinetic_energy": "B 56%, N 44%"}]}, "measured": ["Measured on BN (cubic, zinc blende, F-43m): zone-centre LO phonon 1305 cm⁻¹ (298 K, Raman scattering).", "Measured on BN (zincblende, F-43m): zone-centre LO phonon 161.7 meV."], "structure": {"cell": {"a": 2.5, "c": 9.759}, "sites": [["B", "3a", 0, 0, 0], ["N", "3a", 0, 0, 0.333]], "relaxed_in": "r²SCAN+rVV10", "starting_structure": "a calculated one from the Materials Project"}, "ground_state": {"method": "r²SCAN+rVV10", "program": "dft", "energy_above_hull_meV_per_atom": 0, "magnetic_order": "none"}, "notes_on_the_results": {"notes": ["By symmetry, the optical modes are A1 + E, seen in both Raman and infrared spectra.", "The Born charges, as means over directions and each element's atoms, are 2.06 for B and −2.06 for N. A line's dipole needn't follow from the mean Born charges, since their principal values run from 0.77 to 2.71 for B and from −2.71 to −0.77 for N."]}, "run_times": {"this_property": ["r²SCAN+rVV10 finite-difference Γ-point phonons with their ground state (2 atoms, 675 k-points): 6 s on 4 vCPUs (AMD EPYC).", "r²SCAN DFPT permittivity and Born charges with their ground state (2 atoms, 675 k-points, further k-points of its own for the field's response): 6 s on 4 vCPUs (AMD EPYC).", "Together these used 48 vCPU-seconds."]}}